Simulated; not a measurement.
{"title": "Diffusion of Mg through Ni₂Si, by Ni vacancies", "series": ["Guests in Ni₂Si, on the Ni site", "Mg in silicides, on a metal's site"], "method": "Plane-wave PAW DFT in our DFT code, in a neutral periodic cell of the ideal crystal, of fixed size, at 0 K, with no zero-point energy or spin–orbit coupling. The learned potential PET-OMat-S 1.0 proposed starting structures, and gives none of the values. r²SCAN relaxed them with quicker settings: a 2×2×2 k-mesh, a smearing of 0.2 eV, coarser grids, larger cores for a host's late metals, and plane waves that fade out around 390 eV. r²SCAN's energies are single points at those structures, on a 7×7×6 mesh (interpolated from a coarser one) with that cutoff at 510 eV and a search for lower electronic and magnetic states, and are extrapolated from a smearing of 0.1 eV to none. PBEsol, RPBE and optB86b-vdW gave single points on the coarse mesh, with spin only where r²SCAN has moments and with those structures stretched to each one's own lattice, and take r²SCAN's correction for the mesh.", "search": "The potential found 49 forms and tried 114 paths between them. r²SCAN then made 38 relaxations, screened the saddles that could matter by single points, and made 22 climbing-image elastic bands, from bent starts. No saddle's vibrations were calculated. The search allows one vacancy, within 4.6 Å of the guest, and at most one host atom on a wrong site, so it leaves out clusters of vacancies. This is diffusion through the perfect lattice, while in a real film grain boundaries are often much faster.", "definitions": "The migration barrier is the highest saddle of the lowest path found on which the guest can travel without end, over the defect's lowest form. The pair has to travel as a whole, so the vacancy must also get round the guest, or leave it and come back. A binding energy is positive where the two attract. The activation energies are the highest saddle over the lone guest on its site, with and without the cost of making the vacancy, and hold at low temperature while few guests are paired. But where a vacancy costs less than the binding energy, most guests on these sites are paired in equilibrium, so the one with equilibrium vacancies counts from the pair, and equals the migration barrier. Clusters aren't allowed for. A guest that prefers another sort of site has to pay that difference too. A removed host atom goes to a reservoir at either of two limits. Each is where the host meets that pure element (face-centred cubic Ni; diamond-cubic Si) or, if that comes first, where the other element's vacancies cost nothing. Each method has its own limits, which are named as in r²SCAN. These are outer bounds, which ignore antisites, the host's other compounds and any that the guest would form. A relaxation volume is by how much the defect would swell the crystal at a fixed shape (which the bulk modulus also assumes), and directions are on the conventional cell's three axes.", "known_errors": "Against measurements, the main method's activation energies with equilibrium vacancies, taken at a pure element's chemical potential or midway between the two and not at these records' narrower limits, were 51% off on average (2.25 eV, and at worst 101% too high, for Mo in MoSi₂) for 10 cases in TiC, ZrC, NbC, NiAl, MoSi₂, TiSi₂, CoSi₂ and TiN, and 9 were too high. That misses our mark for the values. The other functionals erred alike. The cell's size and the search's limits explain a part. The rest, which wasn't tested, is probably that real samples are off stoichiometry, and diffuse by clusters of defects or along boundaries. So diffusion in a real film may be many decades faster. The barrier wasn't checked apart from the other terms. In tests, a final mesh 1.6 times as dense moved 9 barriers by 0.01 eV on average (0.4% of their size, and 0.03 eV at most), and 21 vacancies' formation energies by 0.03 eV on average (1.4% of their size, and 0.13 eV at most). Cells of twice the size moved 14 barriers by 0.09 eV on average (3.0% of their size, and 0.39 eV at most), and 12 vacancies' formation energies by 0.07 eV on average (2.3% of their size, and 0.29 eV at most). VASP in our DFT code's place moved 7 barriers by 0.01 eV on average (0.3% of their size, and 0.02 eV at most), and 4 vacancies' formation energies by 0.01 eV on average (0.3% of their size, and 0.02 eV at most). The search can miss a lower path or form. Of 53 routes that a test searched again, twice as hard and with other potentials, 4 ended with a saddle or a resting form over 0.1 eV lower, and 2 with one that much higher, by up to 23% of the barrier. Binding energies are less sure in proportion. The denser mesh moved 7 of them by 0.03 eV on average (9% of their size, and 0.06 eV at most), and the larger cells moved 10 by 0.04 eV (10%, and 0.14 eV at most).", "host": {"name": "Ni₂Si", "structure": "Co₂Si type", "space_group": "Pnma (62)", "r²SCAN lattice constants, Å": [4.93, 3.698, 7.01], "r²SCAN bulk modulus, GPa": 219, "supercell": "96 sites, at least 10.19 Å from their images", "formation energy, eV per atom": {"r²SCAN": -0.53, "PBEsol": -0.62, "RPBE": -0.51, "optB86b-vdW": -0.54}, "r²SCAN mean Bader charges, e": {"Ni": -0.28, "Si": 0.56}, "r²SCAN chemical potentials, in eV from the pure elements'": {"Ni-rich": {"Ni": 0.0, "Si": -1.58}, "Si-rich": {"Ni": -0.79, "Si": 0.0}}}, "values": {"migration barrier, eV": {"r²SCAN": 1.59, "PBEsol": 1.57, "RPBE": 1.42, "optB86b-vdW": 1.48}, "vacancy's formation energy, eV": {"against pure Ni": {"r²SCAN": 1.15, "PBEsol": 1.26, "RPBE": 1.13, "optB86b-vdW": 1.16}, "Ni-rich": {"r²SCAN": 1.15, "PBEsol": 1.26, "RPBE": 1.13, "optB86b-vdW": 1.16}, "Si-rich": {"r²SCAN": 0.36, "PBEsol": 0.32, "RPBE": 0.36, "optB86b-vdW": 0.36}}, "activation energy with equilibrium vacancies, eV": {"Ni-rich": {"r²SCAN": 2.44, "PBEsol": 2.52, "RPBE": 2.28, "optB86b-vdW": 2.37}, "Si-rich": {"r²SCAN": 1.65, "PBEsol": 1.59, "RPBE": 1.51, "optB86b-vdW": 1.57}}, "binding energy of the lowest pair, eV": {"r²SCAN": 0.3, "PBEsol": 0.31, "RPBE": 0.27, "optB86b-vdW": 0.28}, "activation energy at a fixed concentration of vacancies, eV": {"r²SCAN": 1.29, "PBEsol": 1.26, "RPBE": 1.15, "optB86b-vdW": 1.21}, "the path's highest hop that moves the guest": {"in which": "the guest moves 2.28 Å", "its top over the lowest pair, eV": {"r²SCAN": 1.4, "PBEsol": 1.32, "RPBE": 1.29, "optB86b-vdW": 1.34}}, "directions": "That barrier is for travel along [1 0 0] or any equivalent. A vacancy that goes further than 4.6 Å from the guest wasn't tried, and might open more directions at that barrier.", "migration barrier within the (0 0 1) plane or any equivalent (an upper bound), eV": {"r²SCAN": 1.64, "PBEsol": 1.69, "RPBE": 1.46, "optB86b-vdW": 1.56}, "migration barrier in all three dimensions (an upper bound), eV": {"r²SCAN": 1.95, "PBEsol": 1.87, "RPBE": 1.75, "optB86b-vdW": 1.82}, "agreement": "r²SCAN, PBEsol, RPBE and optB86b-vdW put the migration barrier from 1.42 to 1.59 eV, a spread of 11% of r²SCAN's value."}, "rates": {"about": "Each is log₁₀ of a rate in s⁻¹, as ν exp(−E/kT) with that functional's energy. ν is 4.4 THz, the frequency in a sine-shaped well of the limiting hop's r²SCAN height, length and mass. That leaves out the entropy and the number of equivalent hops, which can add two or more decades, and an error of 0.1 eV is 0.75 decades at 400 °C.", "one pair's passages over the highest saddle": {"100 °C": {"r²SCAN": -8.8, "PBEsol": -8.6, "RPBE": -6.5, "optB86b-vdW": -7.4}, "400 °C": {"r²SCAN": 0.7, "PBEsol": 0.9, "RPBE": 2.0, "optB86b-vdW": 1.5}, "800 °C": {"r²SCAN": 5.2, "PBEsol": 5.3, "RPBE": 6.0, "optB86b-vdW": 5.7}}}, "the lowest form, in r²SCAN": {"form": "The guest is on a site of Ni, 0.1 Å from its centre. Empty site: Ni (4.0 Å from the guest).", "guest's nearest atoms' distances, Å": {"Ni": [2.55, 2.56, 2.57, 2.59, 2.59, 2.63, 2.66, 2.71, 3.26], "Si": [2.57, 2.58, 2.62, 2.64, 2.7, 3.23]}, "guest's Bader charge, e": 1.63, "guest's Bader volume, Å³": 4.7, "guest's moment, μB": 0.0, "relaxation volume, Å³": 2.0, "atoms around the guest (x y z from it, Å)": "Ni 0.70 0.08 2.45; Ni -2.49 0.11 0.56; Si -1.39 2.05 -0.68; Ni 1.58 -1.73 -1.06; Si 1.30 -1.83 1.28; Ni 2.51 0.08 0.61; Ni -1.07 -1.78 1.56; Si 1.01 0.09 -2.42; Ni 1.49 1.91 -1.04; Si -1.75 -1.83 -0.75; Ni -1.89 0.15 -1.87; Si 1.32 1.98 1.28; Ni -1.00 1.95 1.59; Si -1.58 0.08 2.81; Ni -0.40 -1.71 -2.75; Ni -0.39 1.92 -2.84; Ni -0.01 -3.45 -0.10"}, "the highest saddle, in r²SCAN": {"on a hop in which": "an atom of Ni moves 2.44 Å", "that atom's nearest atoms' distances, Å": {"Si": [2.19, 2.21, 2.34], "Ni": [2.34, 2.35, 2.47, 2.56]}, "guest's nearest atoms' distances, Å": {"Ni": [2.47, 2.47, 2.55, 2.55, 2.58, 2.59, 2.61, 2.7], "Si": [2.53, 2.55, 2.61, 2.68, 2.69, 3.16]}, "guest's Bader charge, e": 1.62, "guest's Bader volume, Å³": 4.5, "guest's moment, μB": 0.0, "relaxation volume, Å³": 5.7, "atoms around the guest (x y z from it, Å)": "Ni 1.32 -1.70 -1.21; Ni 0.69 -0.02 2.38; Si -1.45 1.92 -0.80; Si -1.24 -2.07 -0.82; Ni 2.49 0.02 0.53; Ni -2.50 -0.02 0.49; Ni -1.05 1.84 1.49; Ni 1.46 1.82 -1.13; Ni -1.00 -1.91 1.46; Si 1.30 1.91 1.22; Si 1.41 -1.90 1.25; Si 0.89 0.04 -2.54; Ni -1.87 -0.05 -1.94; Si -1.62 -0.04 2.71; Ni -0.46 1.83 -2.94"}, "path": {"about": "Energies here are r²SCAN's with the quicker settings, over form A, which is the lowest with the final ones. These hops can be repeated without end, and each round advances the guest by 2.47 Å along [1 0 0] on average.", "forms": {"A": {"energy, eV": 0.0, "form": "The guest is on a site of Ni, 0.1 Å from its centre. Empty site: Ni (4.0 Å from the guest)."}, "B": {"energy, eV": 0.12, "form": "The guest is on a site of Ni, 0.1 Å from its centre. Empty site: Ni (4.5 Å from the guest)."}, "C": {"energy, eV": 0.43, "form": "The guest is on a site of Ni, 0.15 Å from its centre. Empty site: Ni (3.6 Å from the guest)."}, "D": {"energy, eV": 0.32, "form": "The guest is on a site of Ni, 0.06 Å from its centre. Empty site: Ni (2.7 Å from the guest)."}, "E": {"energy, eV": 0.32, "form": "The guest is on a site of Ni, 0.15 Å from its centre. Empty site: Ni (2.4 Å from the guest)."}, "F": {"energy, eV": 0.42, "form": "The guest is on a site of Ni, 0.19 Å from its centre. Empty site: Ni (2.6 Å from the guest)."}, "G": {"energy, eV": 0.33, "form": "The guest is on a site of Ni, 0.11 Å from its centre. Empty site: Ni (3.7 Å from the guest)."}, "H": {"energy, eV": 0.25, "form": "The guest is on a site of Ni, 0.11 Å from its centre. Empty site: Ni (4.5 Å from the guest)."}, "I": {"energy, eV": 0.25, "form": "The guest is on a site of Ni, 0.07 Å from its centre. Empty site: Ni (4.6 Å from the guest)."}, "J": {"energy, eV": 0.43, "form": "The guest is on a site of Ni, 0.16 Å from its centre. Empty site: Ni (2.4 Å from the guest)."}}, "hops": [{"from": "B", "to": "C", "in which": "an atom of Ni moves 2.62 Å", "top, eV": 1.42}, {"from": "C", "to": "D", "in which": "an atom of Ni moves 2.42 Å", "top, eV": 1.21}, {"from": "D", "to": "E", "in which": "an atom of Ni moves 2.17 Å", "top, eV": 1.21}, {"from": "E", "to": "F", "in which": "an atom of Ni moves 2.58 Å", "top, eV": 1.54}, {"from": "F", "to": "G", "in which": "an atom of Ni moves 2.57 Å", "top, eV": 1.38}, {"from": "G", "to": "H", "in which": "an atom of Ni moves 2.44 Å", "top, eV": 1.63}, {"from": "H", "to": "I", "in which": "an atom of Ni moves 2.56 Å", "top, eV": 1.39}, {"from": "I", "to": "J", "in which": "an atom of Ni moves 2.51 Å", "top, eV": 1.28}, {"from": "J", "to": "E", "in which": "the guest moves 2.28 Å", "top, eV": 1.42}, {"from": "E", "to": "D", "in which": "an atom of Ni moves 2.17 Å", "top, eV": 1.21}, {"from": "D", "to": "C", "in which": "an atom of Ni moves 2.42 Å", "top, eV": 1.21}, {"from": "C", "to": "B", "in which": "an atom of Ni moves 2.62 Å", "top, eV": 1.42}]}, "run_times": ["r²SCAN relaxation of the perfect supercell, in our DFT code (96 atoms): 31 s on 16 vCPUs (AMD EPYC).", "r²SCAN single points at the full cutoff, on the fine mesh with a search for lower electronic states, and on the coarse mesh, in our DFT code, 13 runs (95 to 96 atoms): 29 to 51 s each on one H100.", "single points in PBEsol, RPBE, optB86b-vdW, in our DFT code, 4 runs (95 to 96 atoms): 9 to 43 s each on one H100.", "relaxations of a reference crystal or molecule in each functional, in our DFT code, 8 runs (1 to 12 atoms): 6 to 52 s each on 8 vCPUs (AMD EPYC).", "a search for forms and paths with the learned potential PET-OMat-S 1.0, which only proposes structures (95 atoms): 469 s on 8 vCPUs (Intel Xeon).", "a stretch of the search for the lowest path, which is many r²SCAN relaxations and elastic bands, in our DFT code (95 atoms): 421 s on one H100.", "a search for single sites' forms with the learned potential PET-OMat-S 1.0, which only proposes structures, 2 runs (95 to 96 atoms): 83 to 501 s each on 4 vCPUs (AMD EPYC).", "r²SCAN relaxations of one site, in our DFT code, 2 runs (95 to 96 atoms): 107 to 171 s each on 8 vCPUs (AMD EPYC, Intel Xeon 6975P-C)."]}